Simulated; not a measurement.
{"formula": "Pd3Ge", "space_group": "Immm", "property": "electric field gradients and quadrupole couplings", "method": {"name": "r²SCAN", "program": "our DFT code", "known_error": "In our tests on 74 crystals, 83 quadrupole couplings of various elements lay typically 10% from the measured ones, and within 25% four times in five, though small ones can be far off."}, "notes": ["The gradients are for atoms at rest. Vzz is the tensor's principal value of largest size. A coupling is the size of eQVzz/h, for the isotope's tabulated quadrupole moment Q (Stone, IAEA, INDC(NDS)-0833, 2021). A site's number counts its element's sites in the structure's order."], "caution": "Some of these results are doubtful; see the notes after them.", "values": {"sites": {"Pd1": {"Vzz_1e21_V_per_m2": -6.21, "asymmetry": 0.12, "isotope": "105Pd", "quadrupole_coupling_size_MHz": 99.0, "highest_NQR_line_MHz": 29.6}, "Pd2": {"Vzz_1e21_V_per_m2": -5.15, "asymmetry": 0.93, "isotope": "105Pd", "quadrupole_coupling_size_MHz": 82.2, "highest_NQR_line_MHz": 22.0}, "Ge": {"Vzz_1e21_V_per_m2": -7.22, "asymmetry": 0.63, "Vzz_axis": "along c", "isotope": "73Ge", "quadrupole_coupling_size_MHz": 34.2, "highest_NQR_line_MHz": 5.51}}}, "structure": {"cell": {"a": 3.081, "b": 4.44, "c": 8.751}, "sites": [["Pd", "2a", 0, 0, 0], ["Pd", "4j", 0.5, 0, 0.2819], ["Ge", "2c", 0.5, 0.5, 0]], "relaxed_in": "r²SCAN", "starting_structure": "a calculated one from the Alexandria database"}, "ground_state": {"method": "r²SCAN", "program": "our DFT code", "energy_above_hull_meV_per_atom": 88, "magnetic_order": "none"}, "notes_on_the_results": {"notes": ["By Löwdin's projections, Ge's p orbital along the axis of Vzz holds 0.96 electrons, and the two across it 0.87 each on average. These counts move charge from anions to cations, so they compare only between sites with like neighbours, and to about 0.03 electron. In our tests an imbalance of under 0.2 electron followed the gradient poorly.", "The gradient at Pd1 and Pd2 is what is left of large parts that cancel. In our repeats of gradients over 0.3 × 10²¹ V/m² that passed our other checks, our DFT code's and VASP's sizes differed by over a quarter at 3 of 36 sites of Pd and 12 of 55 of Pt.", "At Pd1 and Pd2, a coarser mesh of k-points may change the gradient by up to a quarter, or by 0.04 × 10²¹ V/m² where it is small.", "Where the asymmetry is near 1, Vzz's sign and axis say little.", "The remaining notes are on the crystal's structure and ground state.", "The crystal lies 88 meV per atom above another structure of this formula, one built by analogy with a form of Pd₃Si, in space group Pnma."]}, "run_times": {"this_property": ["Our DFT code, r²SCAN single point with electric field gradients, 2 runs (4 atoms): 17 s (7,680 k-points) and 21 s (16,875 k-points) on 16 vCPUs (AMD EPYC).", "Our DFT code, r²SCAN single point (4 atoms, 3,645 k-points): 40 s on 4 vCPUs (AMD EPYC).", "Together these used 13 vCPU-minutes."]}}